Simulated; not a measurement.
{"formula": "Mn2WAl", "space_group": "P4/mmm", "property": "magnetic ground state among collinear orders", "method": {"name": "r²SCAN", "program": "dft", "known_error": "On metals of V to Ni other than oxides and halides in our tests, it told rightly whether a magnet has a net moment or is an antiferromagnet in 82 of 96, made strong magnets' net moments 14% too large on average, and gave moments to 13 of 22 that have no magnetic order. Its competing phases and elements may have used any of our builds. Put on one zero, their energies agreed within 0.13 meV per atom in nine of ten, but about one magnetic run in fifty ended in another state."}, "notes": ["The moments are spins alone, and a site's is that within a sphere whose radius is about 0.4 of its atom's shortest bond.", "The values with spin–orbit coupling rest on a further run, with no atom moved and the spins started along c. All the others leave it out.", "Plain r²SCAN's moments in the antiferromagnetic metals that we tested were about right where the measured ones are large, but 1 to 2 μB too high where those are about 2 μB or less. Plain r²SCAN also gives moments, small or large, to many metals that have no magnetic order."], "caution": "Some of these results are doubtful; see the notes after them.", "structure": {"cell": {"a": 4.201, "c": 3.079}, "sites": [["Mn", "2e", 0, 0.5, 0.5], ["W", "1a", 0, 0, 0], ["Al", "1c", 0.5, 0.5, 0]], "relaxed_in": "r²SCAN", "starting_structure": "a calculated one from the Open Quantum Materials Database"}, "values": {"magnetic_order": "antiferromagnetic", "kind_of_order_is_decided_in_this_method": true, "net_moment_μB_per_formula_unit": 0.0, "site_moments_μB": {"Mn": [2.66, -2.66]}, "with_spin_orbit": {"sizes_of_spin_moments_μB": {"Mn": 2.66}}, "without_it_on_the_same_k_points": {"sizes_of_spin_moments_μB": {"Mn": 2.65}}, "list_of_orders_from_another_structure_or_filling": [{"order": "the ground state's order (spins opposed in none of the Mn–Mn pairs at 2.97 Å and all at 3.08 Å)", "energy_meV_per_magnetic_atom": -102}, {"order": "parallel spins on Mn with W opposed", "energy_meV_per_magnetic_atom": 0}, {"order": "spins opposed in half of the Mn–Mn pairs at 2.97 Å and none at 3.08 Å", "energy_meV_per_magnetic_atom": 45}, {"order": "spins opposed in all of the Mn–Mn pairs at 2.97 Å and none at 3.08 Å", "energy_meV_per_magnetic_atom": 50}]}, "ground_state": {"method": "r²SCAN", "program": "dft", "energy_above_hull_meV_per_atom": 113}, "notes_on_the_results": {"notes": ["By their coarse meshes of k-points, the list's energies can be several meV off.", "The runs in the list of orders had another structure, spin state or filling of the orbitals than the ground state, so their energies don't measure the coupling of its spins.", "Another structure of this formula, one from the Materials Project in space group Fm-3m, lies 19 meV per atom below the crystal.", "Spins are parallel out to 2.97 Å, and opposed in all of the Mn–Mn pairs at 3.08 Å and in none at 4.20 Å. The spins form alternating (001) layers, 3.1 Å apart.", "This is the lowest state found from 23 collinear starts. The list's distances and energies, per Mn, are from rougher runs with fewer k-points, on one structure close to the final one. With the two compared states relaxed and with the full k-points, this state lies 64 meV per Mn below the state whose large Mn spins are parallel. The list leaves out further states, from +189 up.", "Parallel spins gain 33 meV per Mn when they are relaxed from the opposed order's symmetrised structure and larger moments. The comparison of the orders is with that state."]}}